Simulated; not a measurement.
{"defect": "interstitial In", "place": "0.3 Å into the amorphous In₃GaZn₂O₈ from interface 1, amorphous In₃GaZn₂O₈ under amorphous Al₂O₃", "stack": "amorphous Al₂O₃ on amorphous In₃GaZn₂O₈", "series": ["interstitial In in a stack of amorphous Al₂O₃ on amorphous In₃GaZn₂O₈, by its depth at interface 1, amorphous In₃GaZn₂O₈ under amorphous Al₂O₃"], "model": "The clean cell has 270 atoms and is 11.0 × 11.0 Å in the plane. It repeats 15 Å of amorphous In₃GaZn₂O₈ and 12 Å of amorphous Al₂O₃, with no vacuum. The periodic stack has 15 Å of amorphous In₃GaZn₂O₈ and 12 Å of amorphous Al₂O₃, with two abrupt interfaces and no hydrogen. Both glasses were melted and quenched together, with walls to keep their cations from mixing, on the learned potential NEP89, and then annealed on the learned potential PET-MAD, while a restraint kept the layers from polarising along the normal. This one was chosen from 8 that r²SCAN relaxed, by their energies, gaps, built-in fields and odd coordinations. It was quenched as InGaZnO₄, and In then replaced half of the Ga, evenly in depth and on the sites with more neighbours. r²SCAN aged it by keeping whichever of 882 local disturbances lowered it, and relaxed its atoms and its period at a fixed area. The glass rearranged on that replacement, with atoms moving by up to 2.1 Å, so a site may have other neighbours than in the InGaZnO₄ stack. It is one model of many possible local structures.", "method": "Plane-wave PAW DFT in our DFT code, with waves that fade out about a cutoff of 510 eV and end at 561, the one k-point (¼, ¼, ¼) and 0.01 eV of Gaussian smearing. The meta-GGA r²SCAN and the screened hybrid HSE06 each relaxed all the atoms, at a fixed lattice. The learned potential PET-MAD, which knows no charge, relaxed 74 starts near this site and proposed 32 forms. Rough neutral single points, and then the relaxed states' orbitals, suggested which charges could be stable with the Fermi level between about -0.1 and 3.9 eV on HSE06's scale below. No charge past ±4 was tried, nor past ±2 in a cell that differs from the clean one only by an O atom or an added H. r²SCAN relaxed the likeliest forms, and some that were built by rule, with the charge +3, +2, +1 or 0. In each charge that it held, it also relaxed any new form among the lowest two that another learned potential found from those forms and 32 or more distortions. That search had two rounds, whose starts and forms are counted together, repeats included. The second had more and other distortions, and handed up to twice as many forms to r²SCAN. In the end, in the model of the images, one Gaussian and its dipole were replaced, unless that gave a lower energy, by three Gaussian charges of either sign, at the defect's centre and 4 Å above and below it, which add up to its own and are fitted to the far atoms' potential. The forms were then ranked again. HSE06 relaxed the lowest of them and further starts, with the charge +3, +2, +1 or 0. Each charge's lowest state was then solved again, in every functional, with a free spin and a search for lower electronic states. A charge counts only if it stays at the defect. Its periodic images are removed by this study's own solution of Komsa and Pasquarello's model, with a Gaussian charge and a fitted dipole between layers of calculated permittivity, lined up at the far atoms. As a check, HSE06 relaxed each state again in a cell of twice the area, without that search. A layer's band edges are calculated apart, in the same functional on a k-mesh, and lined up by the potential at its inner atoms. They are the bulk material's, and lack a thin layer's confinement, though a monolayer's are those of the lone sheet. A crystal's have r²SCAN's shift from spin–orbit coupling, which nothing else has, and a glass's lie in the tails of its bands. No energy has vibrations or temperature.", "known_errors": "Against 10 measured levels of dangling bonds at Si and SiC under SiO₂, HSE06 was 0.58 eV off on average (28% of the gap). That failed our check, as it did no better between like cases than predicting no change. On Si its +1/0 levels were on average 0.31 eV too low (28%), and its 0/−1 levels 0.13 eV too high (12%). On SiC those of a C adatom over a second-layer C, which may not be the measured centre, were 2.01 eV too high (62%). Against 46 measured levels of main-group defects in bulk crystals, placed in the middle of such stacks' channels, HSE06 gave a value for 43, and was 0.13 eV off on average (7% of the gap). That missed our marks, but beat predicting no change between like cases. Against 24 measured levels of transition metals placed likewise, HSE06 was 0.18 eV off on average (13% of the gap). That passed our check. Against 9 measured levels in insulators, which are less surely assigned, HSE06 gave a value for 7, and was 0.54 eV off on average (8% of the insulator's calculated gap), mostly too low. That missed our marks, but beat predicting no change between like cases. Against 36 measured valence offsets at insulators, HSE06 was 0.73 eV off on average (36% of their size), mostly too low. That missed our marks, but beat predicting no change between like cases. HSE06's isotropic hyperfine couplings were a median of 22% from 9 measured ones. That missed our marks, but beat predicting no change between like cases. A 4×4 k-mesh moved r²SCAN's formation energies of seven defects by up to 0.03 eV (about 1%) in a stack on Si that is 12 Å wide, and a Si vacancy's by 0.18 eV (about 5%) in one of 11 Å. The search for forms had one round unless the method says two, and it can miss a lower one, above all in a glass. After one round, a harder search put some charge over 0.1 eV lower in r²SCAN in 18 of 70 random defects, by 0.55 eV on average (19% of those formation energies) and up to 1.3. After two, a third round did so in 8 of 50 others, by 0.47 eV on average (23% of those formation energies) and up to 1.0. A state with fewer than two unpaired electrons had our DFT code's light search for lower electronic states, and its standard one lowered none of 180 such states. In 139 defects, VASP's r²SCAN levels on the same structures differed by 0.02 eV on average (0.8% of the first layer's HSE06 gap).", "notes": ["In HSE06's charge +3 the atoms that have moved or rebonded reach nearly or right across the cell, so that form may need its own periodic images. ", "A level within about 1 eV of an edge of amorphous In₃GaZn₂O₈ may be that of a carrier which the glass traps by itself, beside the defect.", "In HSE06 the valence band of amorphous Al₂O₃ reaches into the gap of amorphous In₃GaZn₂O₈, to 0.17 eV, so a level or a Fermi level under that lies in that band.", "At a level outside the gap of amorphous In₃GaZn₂O₈, one of the two charges would in time give its carrier to those bands. It stays at the defect here, since this thin cell's gap is wider or its own atoms hold it."], "conventions": "Edges, levels and orbitals count from each functional's own valence edge of amorphous In₃GaZn₂O₈, where that layer comes nearest to the defect. A formation energy has the Fermi level there, and exchanges atoms with tetragonal In. A solid element has its r²SCAN structure, a dense k-mesh, and no spin unless it's Cr, Mn, Fe, Co or Ni. A hybrid's energy for a metal is a doubtful zero, as the program often warned there of an unstable state, and its search lowered Co and Ni by 0.1 to 0.3 eV an atom. Atoms keep their numbers in the clean stack. The near atoms' places count from the defect's centre, with z across the layers. Each is at its periodic image nearest that, so a bond may cross the cell's edge. An IAO charge is an atom's charge in our DFT code's intrinsic atomic orbitals. A distortion includes any shift of whole layers against each other, which so small a cell can exaggerate.", "band_edges_eV": {"HSE06": {"amorphous In₃GaZn₂O₈": {"valence": 0.0, "conduction": 2.26}, "amorphous Al₂O₃": {"valence": 0.17, "conduction": 5.61}}, "HISS": {"amorphous In₃GaZn₂O₈": {"valence": 0.0, "conduction": 3.19}, "amorphous Al₂O₃": {"valence": 0.08, "conduction": 6.59}}, "TASK": {"amorphous In₃GaZn₂O₈": {"valence": 0.0, "conduction": 2.07}, "amorphous Al₂O₃": {"valence": 0.06, "conduction": 6.17}}, "r²SCAN": {"amorphous In₃GaZn₂O₈": {"valence": 0.0, "conduction": 1.18}, "amorphous Al₂O₃": {"valence": 0.16, "conduction": 4.53}}}, "lowest held charges as the Fermi level rises through the gap of amorphous In₃GaZn₂O₈": {"HSE06": ["+3"], "HISS": ["+3", "+1"], "TASK": ["+3", "+1"], "r²SCAN": ["+3"]}, "charge_transition_levels": [{"charges": "+3/+2", "eV": {"HSE06": 2.92, "HISS": 3.44, "TASK": 1.95, "r²SCAN": 1.88}, "against amorphous In₃GaZn₂O₈": {"over the conduction edge": ["HSE06", "HISS", "r²SCAN"], "in the gap": ["TASK"]}, "in_HSE06": {"both_charges_can_be_the_lowest": false, "mass_weighted_distortion_angstrom_root_u": 18.5, "note": "The two charges differ in their bonds, so the distortion and any relaxation energy include that rebonding, which may have a barrier.", "from the edges of amorphous In₃GaZn₂O₈, eV": {"over_valence": 2.92, "under_conduction": -0.66}, "from the edges of amorphous Al₂O₃, eV": {"over_valence": 2.75, "under_conduction": 2.69}, "at the fixed atoms of charge +2": {"vertical_level_eV": 0.78, "relaxation_energy_eV": 2.15}}}, {"charges": "+3/+1", "eV": {"HSE06": 2.55, "HISS": 3.09, "TASK": 1.81, "r²SCAN": 1.61}, "against amorphous In₃GaZn₂O₈": {"over the conduction edge": ["HSE06", "r²SCAN"], "in the gap": ["HISS", "TASK"]}, "in_HSE06": {"both_charges_can_be_the_lowest": true, "mass_weighted_distortion_angstrom_root_u": 18.8, "note": "The two charges differ in their bonds, so the distortion and any relaxation energy include that rebonding, which may have a barrier.", "from the edges of amorphous In₃GaZn₂O₈, eV": {"over_valence": 2.55, "under_conduction": -0.28}, "from the edges of amorphous Al₂O₃, eV": {"over_valence": 2.37, "under_conduction": 3.06}}}, {"charges": "+2/+1", "eV": {"HSE06": 2.17, "HISS": 2.74, "TASK": 1.67, "r²SCAN": 1.33}, "against amorphous In₃GaZn₂O₈": {"in the gap": ["HSE06", "HISS", "TASK"], "over the conduction edge": ["r²SCAN"]}, "in_HSE06": {"both_charges_can_be_the_lowest": false, "mass_weighted_distortion_angstrom_root_u": 3.2, "from the edges of amorphous In₃GaZn₂O₈, eV": {"over_valence": 2.17, "under_conduction": 0.09}, "from the edges of amorphous Al₂O₃, eV": {"over_valence": 2.0, "under_conduction": 3.44}, "at the fixed atoms of charge +1": {"vertical_level_eV": 1.11, "relaxation_energy_eV": 1.06}, "eV in a cell of twice the area": 2.21}}], "U = E(q+1) + E(q−1) − 2E(q), in eV, by q": {"+2": {"HSE06": -0.75, "HISS": -0.69, "TASK": -0.27, "r²SCAN": -0.55}}, "charge_states": [{"charge": "+3", "formation_energy_eV": {"HSE06": -6.14, "HISS": -7.67, "r²SCAN": -3.87}, "in_HSE06": {"net_spin_moment_mu_B": 0, "atoms": [{"atom": "In271", "bonds_angstrom": {"O83": 2.037, "O246": 2.116, "O204": 2.128, "O240": 2.244, "O253": 2.272}, "iao_charge": 1.29}, {"atom": "Ga8", "bonds_angstrom": {"O117": 1.823, "O253": 1.855, "O130": 1.858, "O204": 2.082, "O218": 2.153}, "iao_charge": 1.08, "iao_charge_in_the_clean_stack": 1.11}, {"atom": "O83", "bonds_angstrom": {"Al168": 1.824, "In271": 2.037, "In12": 2.037}, "bond_angles_degrees": [96.2, 115.0, 133.1], "iao_charge": -0.84, "iao_charge_in_the_clean_stack": -0.83}, {"atom": "In12", "bonds_angstrom": {"O83": 2.037, "O74": 2.039, "O119": 2.081, "O259": 2.094}, "bond_angles_degrees": [73.4, 94.4, 99.6, 115.6, 125.8, 130.3], "iao_charge": 1.26, "iao_charge_in_the_clean_stack": 1.26}, {"atom": "O268", "bonds_angstrom": {"Al180": 1.975, "In3": 2.027, "Zn47": 2.122}, "bond_angles_degrees": [96.7, 98.6, 141.2], "iao_charge": -0.94, "iao_charge_in_the_clean_stack": -0.87}, {"atom": "In29", "bonds_angstrom": {"O64": 2.098, "O110": 2.099, "O261": 2.132, "O263": 2.193, "O245": 2.205}, "iao_charge": 1.18, "iao_charge_in_the_clean_stack": 1.17}, {"atom": "O104", "bonds_angstrom": {"In38": 2.128, "In10": 2.148, "Zn44": 2.285}, "bond_angles_degrees": [96.4, 98.1, 109.2], "iao_charge": -0.96, "iao_charge_in_the_clean_stack": -0.91}, {"atom": "In31", "bonds_angstrom": {"O112": 2.012, "O130": 2.02, "O70": 2.048, "O206": 2.118}, "bond_angles_degrees": [86.5, 93.8, 109.4, 120.1, 124.0, 124.7], "iao_charge": 1.24, "iao_charge_in_the_clean_stack": 1.25}], "new_bonds_angstrom": {"Ga7–O117": 1.99, "Ga8–O130": 1.86, "Ga8–O218": 2.15, "Zn44–O104": 2.29, "Zn47–O268": 2.12, "Zn59–O138": 2.17, "O82–Al149": 1.96, "O83–In271": 2.04, "O115–Al182": 2.02, "O134–Al171": 2.04, "Al172–O221": 1.98, "O204–In271": 2.13, "O240–In271": 2.24, "O246–In271": 2.12, "O253–In271": 2.27}, "broken_bonds_angstrom": {"Ga8–O83": 3.06, "In12–O268": 2.51, "In29–O104": 2.59, "In31–O117": 3.76, "In40–O130": 2.87, "In40–O246": 2.87, "Zn47–O240": 2.87, "O82–Al171": 2.41, "O82–Al176": 2.84, "O124–Al155": 2.42}, "largest_move_of_a_host_atom_angstrom": {"within 5 Å": 1.01, "beyond": 0.7}, "included_correction_for_periodic_images_eV": 0.65, "near_atoms_angstrom": {"In271": [-0.31, -0.31, 0.06], "O246": [-0.01, 1.4, -1.15], "O240": [-0.08, 1.07, 1.81], "O204": [-2.34, 0.22, 0.38], "O253": [-1.15, -0.84, -1.98], "O83": [-1.02, -2.21, 0.24], "O101": [2.04, -0.72, 1.44], "Ga18": [-0.17, 0.55, -2.84], "O193": [2.19, -1.04, -1.59], "Zn47": [1.06, 2.72, -0.24], "Ga11": [2.94, -0.14, -0.19], "O61": [-1.07, -1.2, 2.52], "Al164": [1.44, 0.56, 2.61], "Al172": [-2.06, 0.24, 2.29], "O216": [2.73, 1.7, -0.09], "Ga8": [-2.91, -0.52, -1.48], "Al168": [-1.05, -2.87, 1.94], "O130": [-3.59, 1.21, -1.47], "In12": [-0.54, -3.97, -0.67], "Zn44": [2.57, -2.99, -1.65], "O259": [0.08, -4.14, 1.32], "O74": [0.7, -3.81, -2.29], "O117": [-4.06, -1.81, -0.91], "O268": [0.52, 4.77, -0.4], "O218": [-3.27, -0.79, -3.58], "O119": [-2.45, -4.76, -0.51], "Al180": [0.58, 5.18, 1.53], "In10": [0.85, -3.11, -4.47], "O104": [2.92, -3.05, -3.91], "In3": [1.46, 5.2, -2.14], "O112": [4.9, 2.75, -1.49], "O70": [4.76, -0.3, -3.37], "In31": [-5.24, 1.32, -2.62], "O245": [2.79, -0.56, -5.36], "O206": [-4.68, 1.74, -4.62], "O263": [1.23, -2.92, -6.65], "In38": [3.44, -5.03, -4.49], "In29": [3.35, -2.43, -6.38], "O261": [5.22, -1.61, -5.78], "O110": [4.07, -4.4, -6.32], "O64": [3.18, -1.69, -8.34]}}, "higher_forms_without_the_electronic_search": {"r²SCAN": [{"eV_higher": 0.23, "net_spin_moment_mu_B": 0, "new_bonds_angstrom": {"Ga7–O117": 2.08, "Ga8–O130": 1.89, "Ga8–O218": 2.09, "Zn47–O268": 2.17, "Zn59–O138": 2.18, "O82–Al149": 1.94, "O83–In271": 2.05, "O204–In271": 2.15, "O240–In271": 2.23, "O246–In271": 2.15, "O253–In271": 2.25}, "broken_bonds_angstrom": {"Ga8–O83": 3.08, "In31–O117": 3.61, "In40–O130": 2.59, "In40–O246": 2.71, "O82–Al171": 2.83, "O82–Al176": 2.99}}, {"eV_higher": 0.57, "net_spin_moment_mu_B": 0, "new_bonds_angstrom": {"Zn47–O268": 2.07, "O61–In271": 2.17, "O101–In271": 2.45, "Al172–O221": 1.95, "O204–In271": 2.22, "O240–In271": 2.22, "O246–In271": 2.1, "O253–In271": 2.26}, "broken_bonds_angstrom": {"In40–O246": 2.68, "O61–Al184": 2.69}}, {"eV_higher": 1.1, "net_spin_moment_mu_B": 0, "new_bonds_angstrom": {"In12–In271": 3.08, "Zn44–O104": 1.87, "O73–Al151": 1.94, "O138–In271": 2.22, "Al178–O199": 1.89, "O193–In271": 2.21, "O259–In271": 2.03, "O264–In271": 2.02}, "broken_bonds_angstrom": {"In12–O259": 2.79, "Zn43–O193": 2.44, "Zn44–O264": 3.38, "Al141–O219": 2.43, "Al150–O199": 3.01, "Al151–O233": 2.55}}]}}, {"charge": "+2", "formation_energy_eV": {"HSE06": -3.22, "HISS": -4.23, "r²SCAN": -1.99}, "in_HSE06": {"net_spin_moment_mu_B": 1, "atoms": [{"atom": "In271", "bonds_angstrom": {"O246": 2.149, "O204": 2.18, "O240": 2.254, "O253": 2.359, "Ga11": 2.859}, "iao_charge": 0.96}, {"atom": "Zn47", "bonds_angstrom": {"O246": 1.957, "O216": 1.977, "O226": 2.042, "O268": 2.081}, "bond_angles_degrees": [77.4, 94.6, 98.1, 117.6, 132.1, 138.6], "iao_charge": 1.53, "iao_charge_in_the_clean_stack": 1.53}, {"atom": "O240", "bonds_angstrom": {"Al164": 1.815, "Al153": 1.849, "Al172": 2.101, "In271": 2.254}, "bond_angles_degrees": [87.9, 92.7, 100.6, 119.9, 125.4, 128.4], "iao_charge": -0.85, "iao_charge_in_the_clean_stack": -0.94}], "new_bonds_angstrom": {"Ga11–In271": 2.86, "Ga18–O129": 2.09, "Zn47–O268": 2.08, "Al172–O221": 2.01, "O204–In271": 2.18, "O240–In271": 2.25, "O246–In271": 2.15, "O253–In271": 2.36}, "broken_bonds_angstrom": {"Zn47–O240": 3.11}, "largest_move_of_a_host_atom_angstrom": {"within 5 Å": 0.86, "beyond": 0.2}, "hirshfeld_spins": {"In271": 0.44, "O101": 0.07}, "hyperfine_couplings_MHz": [{"atom": "In271", "isotope": "In-115", "isotropic": 9323.6, "principal_values": [9238.1, 9248.2, 9484.5]}, {"atom": "O101", "isotope": "O-17", "isotropic": -72.2, "principal_values": [-94.3, -61.4, -61.0]}, {"atom": "O193", "isotope": "O-17", "isotropic": -66.6, "principal_values": [-82.1, -59.1, -58.7]}, {"atom": "O246", "isotope": "O-17", "isotropic": -43.7, "principal_values": [-64.4, -33.4, -33.3]}], "localised_orbitals": [{"eV": 1.29, "spin": "up", "filling": 1.0, "share_on_the_near_atoms": 0.87, "largest_shares": {"In271": 0.39, "O101": 0.08, "O193": 0.07, "O246": 0.06}}, {"eV": 3.05, "spin": "down", "filling": 0.0, "share_on_the_near_atoms": 0.47, "largest_shares": {"In271": 0.22, "O101": 0.04, "O246": 0.04, "O193": 0.03}}], "included_correction_for_periodic_images_eV": 0.32, "near_atoms_angstrom": {"In271": [-0.09, 0.09, 0.02], "O246": [-0.14, 1.73, -1.37], "O204": [-2.19, 0.46, 0.44], "O240": [-0.13, 1.18, 1.99], "O253": [-1.09, -0.81, -1.92], "Ga11": [2.76, -0.05, -0.11], "O101": [2.14, -0.63, 1.63], "Ga8": [-2.55, -0.97, -0.81], "O61": [-1.07, -1.17, 2.47], "O193": [2.26, -0.96, -1.62], "O83": [-1.78, -2.35, 0.17], "Ga18": [-0.14, 0.54, -2.92], "Al172": [-2.01, 0.31, 2.35], "Zn47": [0.96, 2.95, -0.32], "Al164": [1.44, 0.63, 2.72], "O216": [2.57, 1.82, -0.17], "Al168": [-1.3, -2.82, 1.91], "Al153": [-0.76, 2.89, 2.35], "O226": [0.94, 3.46, 1.66], "O268": [0.48, 4.97, -0.37]}}, "change of HSE06's formation energy in a cell of twice the area, eV": -0.03, "higher_forms_without_the_electronic_search": {"HSE06": [{"eV_higher": 0.2, "net_spin_moment_mu_B": 1, "new_bonds_angstrom": {"In12–In271": 2.84, "Zn44–O104": 1.92, "O73–Al151": 1.94, "O134–Al171": 2.12, "O138–In271": 2.29, "Al178–O199": 1.9, "O259–In271": 2.09, "O264–In271": 2.03}, "broken_bonds_angstrom": {"In12–O259": 2.8, "Zn44–O264": 3.29, "Al141–O219": 2.45, "Al150–O199": 3.01, "Al151–O233": 2.57}}], "r²SCAN": [{"eV_higher": 0.33, "net_spin_moment_mu_B": 1, "new_bonds_angstrom": {"In12–In271": 2.85, "Zn44–O104": 1.91, "O73–Al151": 1.94, "O134–Al171": 2.14, "O138–In271": 2.3, "Al178–O199": 1.91, "O259–In271": 2.1, "O264–In271": 2.05}, "broken_bonds_angstrom": {"In12–O259": 2.88, "Zn44–O264": 3.29, "Al141–O219": 2.44, "Al150–O199": 3.01, "Al151–O233": 2.56}}]}}, {"charge": "+1", "formation_energy_eV": {"HSE06": -1.05, "HISS": -1.49, "r²SCAN": -0.66}, "in_HSE06": {"net_spin_moment_mu_B": 0, "atoms": [{"atom": "In271", "bonds_angstrom": {"O204": 2.263, "O246": 2.314, "O240": 2.411, "O253": 2.446, "Ga11": 2.66}, "iao_charge": 0.7}, {"atom": "Zn47", "bonds_angstrom": {"O246": 1.941, "O216": 1.962, "O226": 2.047, "O268": 2.134}, "bond_angles_degrees": [76.4, 94.2, 103.2, 114.5, 134.9, 135.1], "iao_charge": 1.52, "iao_charge_in_the_clean_stack": 1.53}, {"atom": "O240", "bonds_angstrom": {"Al164": 1.812, "Al153": 1.818, "Al172": 2.019, "In271": 2.411}, "bond_angles_degrees": [87.5, 95.1, 95.8, 121.3, 127.5, 128.0], "iao_charge": -0.87, "iao_charge_in_the_clean_stack": -0.94}], "new_bonds_angstrom": {"Ga11–In271": 2.66, "Zn47–O268": 2.13, "O204–In271": 2.26, "O240–In271": 2.41, "O246–In271": 2.31, "O253–In271": 2.45}, "broken_bonds_angstrom": {"Zn47–O240": 3.15}, "largest_move_of_a_host_atom_angstrom": {"within 5 Å": 0.81, "beyond": 0.33}, "localised_orbitals": [{"eV": 1.58, "spin": "both", "filling": 1.0, "share_on_the_near_atoms": 0.86, "largest_shares": {"In271": 0.37, "O101": 0.08, "O193": 0.08, "Ga11": 0.07}}], "included_correction_for_periodic_images_eV": 0.09, "near_atoms_angstrom": {"In271": [0.0, 0.0, 0.0], "O204": [-2.16, 0.5, 0.44], "O246": [-0.22, 1.8, -1.43], "O240": [-0.16, 1.19, 2.09], "O253": [-1.16, -0.81, -2.0], "Ga11": [2.66, -0.03, -0.09], "Ga8": [-2.54, -0.93, -0.79], "O83": [-1.78, -2.33, 0.17], "O101": [2.26, -0.62, 1.77], "Ga18": [-0.18, 0.58, -2.92], "O61": [-1.08, -1.18, 2.51], "Zn47": [0.92, 2.91, -0.32], "Al172": [-1.97, 0.33, 2.34], "O193": [2.45, -1.0, -1.67], "Al164": [1.43, 0.62, 2.75], "O216": [2.58, 1.87, -0.19], "Al168": [-1.32, -2.8, 1.9], "Al153": [-0.75, 2.89, 2.37], "O226": [0.93, 3.45, 1.66], "O268": [0.45, 4.99, -0.36]}}, "change of HSE06's formation energy in a cell of twice the area, eV": 0.01, "higher_forms_without_the_electronic_search": {"r²SCAN": [{"eV_higher": 0.35, "net_spin_moment_mu_B": 0, "new_bonds_angstrom": {"In12–In271": 2.74, "Zn44–O104": 2.01, "Zn44–In271": 2.9, "O101–In271": 2.44, "O134–Al171": 2.23, "Al147–O259": 2.1, "Al167–O200": 2.23, "Al178–O199": 1.92, "O259–In271": 2.24, "O264–In271": 2.11}, "broken_bonds_angstrom": {"In12–O259": 3.06, "Zn44–O264": 3.17, "Al150–O199": 2.96, "Al184–O200": 2.53}}, {"eV_higher": 1.18, "net_spin_moment_mu_B": 0, "new_bonds_angstrom": {"Ga8–O229": 1.92, "Ga11–In271": 2.56, "In25–O264": 2.14, "Zn47–O268": 1.99, "O134–Al171": 2.05, "Al172–O221": 1.94, "O204–In271": 2.11, "O246–In271": 2.27, "O253–In271": 2.15}, "broken_bonds_angstrom": {"Ga8–O253": 3.39, "In12–O268": 3.01, "In25–O229": 3.36, "O134–Al179": 2.7}}]}}], "charges_tried_and_not_held": {"HSE06": {"0": "an electron lay in the stack's own empty states, wholly or in part"}, "r²SCAN": {"0": "an electron lay in the stack's own empty states, wholly or in part"}}, "agreement_of_the_functionals": {"formation_energies_of_one_sign": "3 of 3"}, "run_times": ["r²SCAN relaxation in our DFT code (270 atoms): 64 s on 16 vCPUs (AMD EPYC).", "search of the defect's forms with the learned potential PET-MAD, 2 runs (271 atoms): 392 to 858 s each on 16 vCPUs (AMD EPYC, Intel Xeon).", "r²SCAN single point with a search for lower states in our DFT code (270 atoms): 129 s on 16 vCPUs (AMD EPYC).", "r²SCAN rough single points on the proposed forms in our DFT code, 8 runs (271 atoms): 137 to 170 s each on 16 vCPUs (AMD EPYC 9755, Intel Xeon 6975P-C).", "r²SCAN relaxation in our DFT code, 28 runs (270 to 271 atoms): 13 to 42 s each on one H100.", "relaxations with a learned potential, and not DFT, 6 runs (271 atoms): 11 to 23 s each on one shared H100.", "r²SCAN single point with a search for lower states in our DFT code, 4 runs (271 atoms): 13 to 17 s each on one H100.", "HSE06 relaxation in our DFT code, 2 runs (270 to 540 atoms): 25 to 32 s each on one H200.", "HSE06 single point with a search for lower states in our DFT code (270 atoms): 598 s on 32 vCPUs (AMD EPYC).", "HSE06 relaxation in our DFT code, 8 runs (271 to 541 atoms): 18 to 115 s each on one H100.", "HSE06 single point with a search for lower states in our DFT code, 5 runs (271 atoms): 38 to 46 s each on one H100.", "HISS single point with a search for lower states in our DFT code, 3 runs (271 atoms): 51 to 52 s each on one H100.", "HISS single point with a search for lower states in our DFT code (270 atoms): 909 s on 32 vCPUs (Intel Xeon).", "TASK single point with a search for lower states in our DFT code, 3 runs (271 atoms): 13 to 15 s each on one H100.", "TASK single point with a search for lower states in our DFT code (270 atoms): 136 s on 16 vCPUs (AMD EPYC)."]}